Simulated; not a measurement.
{"formula": "Ca3Rh2Zn3", "space_group": "Pnma", "property": "orbital make-up of the electronic states", "method": {"name": "r²SCAN, with Löwdin's projections of the states", "program": "our DFT code", "known_error": "In our tests on 61 crystals, our DFT code and VASP agreed within 0.05 eV on a centre and 1 point on a share nine times in ten, but another choice of orbitals often changes a share by 10 to 60% of itself, and typically moves a centre by 0.1 eV, or by 0.3 for an early metal's d and 0.7 for a metal's p."}, "notes": ["Our DFT code projects the states on free atoms' orbitals, made orthogonal by Löwdin's method, and our own script averages over energy, so counts and shares are approximate.", "A shell's centre is the mean energy of the middle 80% of its filled states, over all its element's atoms, and its marks are the means around their 10% and 90% points. Its count includes its share of the bonds, so a formally empty shell has one too.", "In our tests against measurement (in arXiv:1505.05245 and arXiv:2007.11150), r²SCAN put the d states of Zn and Cd 1.6 to 3.2 eV too high.", "Energies are from the Fermi level, and states are counted down to −12 eV, or −17 for Zn 3d. A shell may have gaps between its marks, so its centre is a mean and needn't be a level. Weight in a distant band can pull a mark far out, and the centre too.", "Densities of states are of both spins, and are converged to about 5%, except beside narrow peaks and in dips. Those at the Fermi level are averaged over about 0.1 eV, so beside a steep edge they take in its tail.", "The empty d shell of Ca is projected on for the shares, and not for the counts.", "The d shell of Ca is wide enough to take in part of the neighbours' states, so its weight at the Fermi level can be too high."], "caution": "Some of these results are doubtful; see the notes after them.", "values": {"filled_shells": {"Rh 4d": {"electrons_per_atom": 9.0, "centre_eV": -2.01, "lower_mark_eV": -3.3, "upper_mark_eV": -1.1}, "Zn 3d": {"electrons_per_atom": 10.0, "centre_eV": -7.2, "lower_mark_eV": -7.3, "upper_mark_eV": -7.0}}, "states_at_the_fermi_level_per_eV_per_atom": 0.47, "mean_states_per_eV_per_atom_in_ranges_from_the_fermi_level": {"−1.5 to 0 eV": 0.57, "−0.3 to 0 eV": 0.42, "0 to 0.3 eV": 0.53, "0 to 1.5 eV": 0.54}, "shares_at_the_fermi_level_percent": {"Ca 3d": 31, "Rh 4d": 20, "Zn 3d": 1, "the rest": 48}, "states_at_the_fermi_level_per_eV_per_atom_of_its_element": {"Ca 3d": 0.39, "Rh 4d": 0.38, "Zn 3d": 0.01}}, "structure": {"cell": {"a": 7.832, "b": 15.14, "c": 5.73}, "sites": [["Ca", "4c", 0.1816, 0.25, 0.1248], ["Ca", "8d", 0.0398, 0.1054, 0.6158], ["Rh", "8d", 0.1194, 0.6055, 0.8872], ["Zn", "4c", 0.3382, 0.25, 0.5919], ["Zn", "8d", 0.1722, 0.0369, 0.1084]], "relaxed_in": "r²SCAN", "starting_structure": "a calculated one from the Alexandria database"}, "ground_state": {"method": "r²SCAN", "program": "our DFT code", "energy_above_hull_meV_per_atom": 4, "magnetic_order": "none"}, "notes_on_the_results": {"notes": ["Within 1.5 eV of the Fermi level the density of states, per eV and atom and averaged over about 0.1 eV, is highest (1.27) at the lower end of that range. Within 1.5 eV of the Fermi level it is lowest (0.37) at −0.70 eV.", "The rest of the states lies in shells that aren't named, such as most elements' outer s, or in no orbital, as between the atoms. At the Fermi level it is so large that the named shells are a poor description. Most metals' empty p shells aren't projected on, so their neighbours' counts and shares take in part of that weight."]}, "run_times": {"this_property": ["Our DFT code, r²SCAN single point with density of states, 2 runs (32 atoms, 90 k-points, 540-point k-mesh for the density of states): 83 to 92 s each on 16 vCPUs (AMD EPYC).", "Of these, the runs added for the analysis of the shells (methods run: r²SCAN) used 22 vCPU-minutes.", "Of these, the runs added for the analysis of the Fermi level (methods run: r²SCAN) used 25 vCPU-minutes.", "A calculation may also rest on runs that weren't added for it."]}}